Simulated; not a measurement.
{"formula": "RbHI", "space_group": "C2/m", "property": "relaxed structure and formation energy", "method": {"name": "r²SCAN+rVV10", "program": "dft"}, "notes": ["A learned potential took the relaxation's first steps, and DFT finished it. No distortion of lower symmetry was looked for, except any that an order of spins or orbitals brings, so the crystal may be unstable against one.", "The values with spin–orbit coupling rest on a further run, with no atom moved. All the others leave it out.", "The hull is built from a list of measured and predicted phases of these elements, in the same method. Most of those were relaxed by a learned potential and then loosely by DFT, which in a few left the potential's cell as it was.", "The formation energy leaves out zero-point energy, which matters with so much hydrogen.", "The formation energy is relative to bcc Rb, H₂ molecules and solid I₂.", "Our list of phases has no other structure of this formula, so none was compared.", "The gap in r²SCAN+rVV10 is typically 20 to 30% too narrow, by our tests.", "With spin–orbit coupling a gap in r²SCAN+rVV10 is usually too narrow, so it needn't be nearer the real one than the gap without."], "structure": {"cell": {"a": 9.024, "b": 6.983, "c": 7.295, "beta": 93.57}, "sites": [["Rb", "4i", 0.2097, 0, 0.2538], ["H", "4i", 0.4728, 0, 0.5369], ["I", "4i", 0.1902, 0, 0.7558]], "relaxed_in": "r²SCAN+rVV10", "before_relaxation": {"source": "a calculated one from the Alexandria database", "space_group": "C2/m", "cell": {"a": 9.761, "b": 6.88, "c": 7.359, "beta": 91.05}, "sites": [["Rb", "4i", 0.1902, 0, 0.2525], ["H", "4i", 0.4722, 0, 0.5352], ["I", "4i", 0.1838, 0, 0.754]]}}, "values": {"formation_energy_eV_per_atom": -1.099, "energy_above_hull_meV_per_atom": 43, "cohesive_energy_eV_per_atom": 2.64, "band_gap_eV": 4.72, "gap_is_direct": true, "least_direct_gap_eV": 4.72, "density_g_per_cm3": 3.09, "volume_Å3_per_atom": 38.23, "magnetic_order": "none", "formation_energy_with_spin_orbit_eV_per_atom": -1.09, "band_gap_with_spin_orbit_eV": 4.49, "least_direct_gap_with_spin_orbit_eV": 4.49, "dimensions_of_bonding": 3, "is_polar": false, "nearest_neighbours_Å": {"H–H": 0.75, "Rb–H": 3.05, "H–I": 3.09}, "neighbours": {"Rb": "2 H at 3.05 and 3.16 Å (14° apart) and 5 I at 3.60 to 3.68 Å", "H": "1 H at 0.75 Å and 2 Rb at 3.05 and 3.16 Å", "I": "1 H at 3.09 Å and 5 Rb at 3.60 to 3.68 Å"}, "lowest_mixture_of_other_formulas": [{"formula": "RbI", "space_group": "Fm-3m", "share_of_atoms": 0.667, "formation_energy_eV_per_atom": -1.71, "structure_is_from": "the Materials Project"}, {"formula": "H2", "space_group": "I4/mmm", "share_of_atoms": 0.333, "formation_energy_eV_per_atom": -0.004, "structure_is_from": "the Materials Project"}], "energy_above_that_mixture_meV_per_atom": 43}, "notes_on_the_results": {"notes": ["No moments survive from a start with parallel spins.", "The band gap is direct, at Γ."], "on_the_method": {"known_error": "On compounds with a large volume per atom in our tests, it missed measured formation enthalpies by 0.06 eV per atom and volumes by 1.7% on average. Its competing phases and elements may have used any of our builds. Put on one zero, their energies agreed within 0.13 meV per atom in nine of ten, but about one magnetic run in fifty ended in another state."}}, "run_times": {"relaxation_and_ground_state": ["The learned potential PET-MAD, first guess at the structure, which DFT may not use (6 atoms): 15 s on 4 vCPUs (AMD EPYC).", "r²SCAN+rVV10 single point, 2 runs (6 atoms): 10 s (36 k-points) and 14 s (45 k-points, spin-polarised) on 4 vCPUs (Intel Xeon).", "r²SCAN+rVV10 relaxation, 2 runs (6 atoms): 18 s (48 k-points, 2 steps) and 26 s (45 k-points, 9 steps) on 4 vCPUs (Intel Xeon).", "r²SCAN+rVV10 relaxation (6 atoms, 192 k-points, 2 steps): 8 s on 16 vCPUs (Intel Xeon).", "r²SCAN+rVV10 single point with band energies (6 atoms, 48 k-points, bands at 100 k-points): 8 s on 16 vCPUs (Intel Xeon).", "r²SCAN+rVV10 single point with band energies (6 atoms, 48 k-points, bands at 5 k-points): 6 s on 4 vCPUs (Intel Xeon).", "r²SCAN+rVV10+SOC single point with band energies, 2 runs (6 atoms, 36 k-points): 6 s (bands at 10 k-points) and 11 s (with a search for the band edges over many further k-points) on 16 vCPUs (Intel Xeon).", "Together these used 15 vCPU-minutes."]}}